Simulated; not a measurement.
{"formula": "Fe", "space_group": "Im-3m", "property": "the elastic constants, and the bulk, shear and Young's moduli", "method": {"name": "small strains, starting from the crystal as relaxed in RPBE", "program": "our DFT code", "run_in": "RPBE", "as_run": ["Our DFT code strained the relaxed crystal, in RPBE."], "in_general": "The cell is strained slightly along each independent direction, its atoms are relaxed, and the elastic constants are read from the stresses, in the ground state's own method and magnetic order. The moduli are Hill's means for a dense polycrystal at 0 K. They say how a perfect crystal gives at first, and nothing of when it yields or breaks. Our DFT code, VASP or ABINIT gives the forces and stresses, and our own scripts fit the constants to them. Outside our DFT code they also relax the atoms, and they correct VASP's stress for its cutoff."}, "notes": ["Our DFT code strained the relaxed crystal, in RPBE."], "structure": {"cell": {"a": 2.861}, "sites": [["Fe", "2a", 0, 0, 0]], "relaxed_in": "RPBE", "starting_structure": "a measured one from the Crystallography Open Database"}, "values": {"bulk_modulus_in_GPa": 171, "shear_modulus_in_GPa": 72, "Young's_modulus_in_GPa": 190}, "notes_on_the_results": {"notes": ["Elastic constants in GPa (atoms relaxed under strains of about 2%): C₁₁ = 248, C₁₂ = 133, C₄₄ = 84.0.", "A polycrystal, by Hill's mean: bulk modulus 171 GPa, shear modulus 72.3 GPa, Young's modulus 190 GPa, Poisson's ratio 0.32."]}, "run_times": {"this_calculation": ["Our DFT code, RPBE relaxation in a fixed cell for the elastic constants, 2 runs (1 atom, 33×33×33 k-mesh, spin-polarised, 1 step): 11 s each on 16 vCPUs (AMD EPYC).", "Our DFT code, RPBE relaxation in a fixed cell for the elastic constants (1 atom, 33×33×33 k-mesh, spin-polarised, 1 step): 20 s on 4 vCPUs (Intel Xeon).", "Together these used 7.2 vCPU-minutes."]}}